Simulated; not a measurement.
{"formula": "Rb2In3", "space_group": "I4/mmm", "property": "band gap", "method": {"name": "HSE06, without phonons or spin–orbit coupling, but for the values that name the coupling", "program": "dft"}, "notes": ["The change that spin–orbit coupling makes to the gap is from HSE06 made self-consistent with it.", "Coordinates of k are in the reciprocal axes of the conventional cell."], "structure": {"cell": {"a": 6.914, "c": 15.941}, "sites": [["Rb", "4d", 0, 0.5, 0.25], ["Rb", "4e", 0, 0, 0.3905], ["In", "4e", 0, 0, 0.1468], ["In", "8i", 0.2956, 0, 0]], "relaxed_in": "r²SCAN", "starting_structure": "a calculated one from the Materials Project"}, "values": {"band_gap_eV": 0.49, "gap_type": "direct", "valence_top_at": "zone-boundary point k = (0.5, 0.5, 0.5)", "conduction_bottom_at": "zone-boundary point k = (0.5, 0.5, 0.5)", "least_direct_gap_eV": 0.49, "band_gap_with_spin_orbit_eV": 0.46, "least_direct_gap_with_spin_orbit_eV": 0.46}, "ground_state": {"method": "r²SCAN", "program": "dft", "energy_above_hull_meV_per_atom": 0, "band_gap_eV": 0.28, "magnetic_order": "none"}, "notes_on_the_results": {"notes": ["The conduction bands are as low at the zone-boundary point k = (0.5, 0.5, 0), to within 0.01 eV."], "on_the_method": {"known_error": "In our tests on 27 semiconductors to which it gave under 1 eV, HSE06 missed the measured gap by 0.2 eV on average."}}, "run_times": {"this_property": ["HSE06 single point with band energies, 4 runs (10 atoms): from 19 s (16 k-points, bands at 4 k-points) to 44 s (75 k-points, bands at 5 k-points) on 16 vCPUs (AMD EPYC), summing to 2.1 min.", "r²SCAN+SOC single point with band energies (10 atoms, 32 k-points, with a search for the band edges over many further k-points): 15 s on 16 vCPUs (AMD EPYC).", "HSE06+SOC single point with band energies, 2 runs (10 atoms, 16 k-points): 1.7 min (bands at 1 k-point) and 2.3 min (bands at 4 k-points) on 16 vCPUs (AMD EPYC).", "Together these used 1.7 vCPU-hours."]}}